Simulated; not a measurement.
{"formula": "MnSbS2Cl", "space_group": "C2/m", "property": "relaxed structure and formation energy", "method": {"name": "r²SCAN", "program": "dft", "known_error": "On layered and molecular crystals in our tests, it missed measured formation enthalpies by 0.09 eV per atom on average, and without dispersion forces made volumes 4% too large. Its competing phases and elements may have used any of our builds. Put on one zero, their energies agreed within 0.13 meV per atom in nine of ten, but about one magnetic run in fifty ended in another state."}, "notes": ["A learned potential took the relaxation's first steps, and DFT finished it. No distortion of lower symmetry was looked for, except any that an order of spins or orbitals brings, so the crystal may be unstable against one.", "The values with spin–orbit coupling rest on a further run, with no atom moved and the spins started along c. All the others leave it out.", "The hull is built from a list of measured and predicted phases of these elements, in the same method. Most of those were relaxed by a learned potential and then loosely by DFT, which in a few left the potential's cell as it was.", "In our tests the cohesive energies of 22 transition metals missed by 0.4 eV per atom on average, and a compound carries its elements' errors in proportion.", "A label such as Mn1 counts that element's sites, in the structure's order.", "Its gap is called direct or indirect in the zone of the magnetic cell, which is twice as large as the crystal's primitive cell and folds its bands.", "r²SCAN can choose the wrong magnetic order, or give one to a crystal that really has none."], "caution": "Some of these results are doubtful; see the notes after them.", "structure": {"cell": {"a": 12.522, "b": 3.794, "c": 9.491, "beta": 90.35}, "sites": [["Mn", "2a", 0, 0, 0], ["Mn", "2c", 0, 0, 0.5], ["Sb", "4i", 0.2888, 0, 0.1945], ["S", "4i", 0.0746, 0, 0.7552], ["S", "4i", 0.3613, 0, 0.9511], ["Cl", "4i", 0.3743, 0, 0.5637]], "relaxed_in": "r²SCAN", "before_relaxation": {"source": "a calculated one from the Open Quantum Materials Database", "space_group": "C2/m", "cell": {"a": 12.541, "b": 3.801, "c": 9.473, "beta": 90.49}, "sites": [["Mn", "2a", 0, 0, 0], ["Mn", "2c", 0, 0, 0.5], ["Sb", "4i", 0.2872, 0, 0.1949], ["S", "4i", 0.0743, 0, 0.756], ["S", "4i", 0.3618, 0, 0.949], ["Cl", "4i", 0.3746, 0, 0.5634]]}}, "values": {"formation_energy_eV_per_atom": -0.875, "energy_above_hull_meV_per_atom": 0, "cohesive_energy_eV_per_atom": 3.47, "band_gap_eV": 1.56, "gap_is_direct": false, "least_direct_gap_eV": 1.68, "density_g_per_cm3": 4.07, "volume_Å3_per_atom": 22.55, "magnetic_order": "antiferromagnetic", "kind_of_order_is_decided_in_this_method": true, "net_moment_μB_per_formula_unit": 0.0, "formation_energy_with_spin_orbit_eV_per_atom": -0.87, "band_gap_with_spin_orbit_eV": 1.5, "dimensions_of_bonding": 2, "is_polar": false, "nearest_neighbours_Å": {"Sb–S": 2.49, "Mn–S": 2.51, "Mn–Cl": 2.54}, "neighbours": {"Mn1": "6 S (2 at 2.51 and 4 at 2.61 Å) [MnS₆ octahedron, angles 85 to 95°]", "Mn2": "4 Cl at 2.54 Å and 2 S at 2.59 Å [MnCl₄S₂ octahedron, angles 83 to 97°]", "Sb": "5 S (1 at 2.49, 2 at 2.60 and 2 at 3.00 Å)", "S1": "2 Mn at 2.51 and 2.59 Å and 2 Sb at 2.60 Å", "S2": "3 Sb (1 at 2.49 and 2 at 3.00 Å) and 2 Mn at 2.61 Å", "Cl": "2 Mn at 2.54 Å (97° apart)"}, "shortest_distances_of_other_pairs_Å": {"Mn–Sb": 3.75, "Mn–Mn": 3.79, "Sb–Sb": 3.79}, "lowest_mixture_of_other_formulas": [{"formula": "Sb2S3", "space_group": "Pnma", "share_of_atoms": 0.5, "formation_energy_eV_per_atom": -0.304, "structure_is_from": "the Materials Project"}, {"formula": "MnCl2", "space_group": "R-3m", "share_of_atoms": 0.3, "formation_energy_eV_per_atom": -1.617, "structure_is_from": "the Materials Project"}, {"formula": "MnS", "space_group": "F-43m", "share_of_atoms": 0.2, "formation_energy_eV_per_atom": -1.12, "structure_is_from": "the Materials Project"}], "energy_above_that_mixture_meV_per_atom": -14}, "notes_on_the_results": {"notes": ["Through its 6 S, Mn1 shares edges with 2 Mn and 6 Sb, and corners with 2 Mn (Mn–S–Mn 137°) and 4 Sb. Through its 2 S and 4 Cl, Mn2 shares edges with 2 Mn, and corners with 2 Mn (Mn–S–Mn 137°) and 4 Sb. Through its 5 S, Sb shares edges with 3 Mn and 4 Sb, and corners with 4 Mn.", "The strongest bonds, judged by their lengths, form layers, and the shortest contact between those is Sb–S at 3.00 Å. The longer bonds between the layers would make it count as three-dimensional if all were about 0.1 Å shorter, so calling it layered says little about how firmly the layers hold.", "The formation energy is relative to antiferromagnetic δ-Mn (lower in r²SCAN than its usual form), rhombohedral Sb, orthorhombic S₈ and Cl₂ molecules.", "The MnS in the mixture lies 45 meV per atom below its usual form, which is in space group Fm-3m (COD 9008675).", "Another structure of this formula, one from the Materials Project in space group Pnma, lies 2 meV per atom below the crystal, which counts as a tie, and has nearly the same volume.", "Without a U, the gap in r²SCAN of a compound with moments on an open d shell can be several times too narrow."]}, "run_times": {"relaxation_and_ground_state": ["The learned potential PET-OMat, first guess at the structure, which DFT may not use (10 atoms): 8 s on 4 vCPUs (AMD EPYC).", "r²SCAN single point, 12 runs (spin-polarised): from 11 s (10 atoms, 24 k-points, light settings) to 25 s (20 atoms, 20 k-points, light settings) on 4 vCPUs (Intel Xeon), summing to 3.4 min.", "r²SCAN single point, 4 runs (spin-polarised, light settings): from 11 s (20 atoms, 20 k-points) to 20 s (40 atoms, 10 k-points) on 16 vCPUs (Intel Xeon), summing to 62 s.", "r²SCAN relaxation, 5 runs (spin-polarised): from 22 s (10 atoms, 40 k-points, 9 steps) to 30 s (20 atoms, 96 k-points, 2 steps) on 16 vCPUs (Intel Xeon), summing to 2.1 min.", "r²SCAN relaxation (10 atoms, 160 k-points, spin-polarised, 7 steps): 6.0 min on 16 vCPUs (Intel Xeon).", "r²SCAN single point (10 atoms, 160 k-points, spin-polarised): 72 s on 16 vCPUs (Intel Xeon).", "r²SCAN single point with band energies, 3 runs (20 atoms, spin-polarised): from 12 s (18 k-points, bands at 13 k-points) to 63 s (96 k-points, bands at 109 k-points) on 16 vCPUs (Intel Xeon), summing to 2.2 min.", "r²SCAN+SOC single point with band energies (20 atoms, 18 k-points, bands at 13 k-points): 35 s on 16 vCPUs (Intel Xeon).", "Together these used 3.7 vCPU-hours."]}}